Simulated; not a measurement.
{"material": "amorphous HfTiO₄ on Si", "family": "amorphous insulators on silicon, germanium and other cubic channels", "design": {"channel": "Si", "host": "Ti", "guest": "Hf", "share": 0.5, "nitrogen": 0}, "what": "one cell of amorphous HfTiO₄", "formula": "Hf17Ti17O68", "method": "Quenched from the melt with the learned potential PET-MAD, which also gave the vibrations, and relaxed with its cell in r²SCAN (our DFT code). The gap with vibrations is from one snapshot, so its difference from the gap at rest is noisy. A gap is at Γ. It passes over one filled level for every 20 anions, and up to as many empty ones that are spread over fewer than ten atoms. The optical permittivity is from r²SCAN in VASP.", "check_against_measurements": {"summary": "This method failed its check, against internal photoemission from one group on 12 channels and photoemission from seven groups on silicon. Between channels, a change in the insulator's conduction edge over the channel's valence edge was 0.68 eV off (root mean square), where 0.5 was allowed and predicting no change gives 0.70. A change of insulator was 0.69 eV off for electrons, against 0.64, and 0.87 for holes, against 0.92. Without silica, both were about twice as far off as predicting no change. Against internal photoemission, the conduction edges of insulators other than silica lay 0.5 eV too low on silicon, on average, and 0.5 eV too high on germanium. Barriers for holes were 0.7 eV too high on average, and Al₂O₃'s and HfO₂'s on silicon 0.9 to 2.3 eV too high. Nine of the alloy channels weren't compared, SiGe among them. The channel's gap, which the barrier for electrons subtracts, is unchecked, as are the density, the permittivity and the bonds.", "properties": {}}, "caveats": ["By our own rule, a cell is partly crystallised if its cations' strongest Bragg peak is over half a perfect crystal's. Glassy ones have 0.15 to 0.4 of it, and some lie between.", "The hybrid's gaps of these glasses can miss those of real films by about 2 eV either way. Silica's is 9.9 eV against a measured 8.9 (Afanas'ev and Stesmans, 2000)."], "quench_ps": 14.1, "partly_crystallised": false, "density_g_cm3": 6.179, "optical_permittivity_zz": 4.331, "gap_ev": {"r2scan": 3.6, "hse06": 4.717, "dielectric_dependent_pbe0": 5.299, "dielectric_dependent_pbe0_with_vibrations": 5.129}, "cations": {"Hf": {"anions_around": 6.529, "median_bond_angstrom": 2.11}, "Ti": {"anions_around": 5.353, "median_bond_angstrom": 1.921}}, "largest_force_left_ev_angstrom": 0.048, "structure_from_learned_potential": {"lattice_angstrom": [[11.015, 0.0, 0.0], [0.0, 11.015, 0.0], [0.0, 0.0, 11.015]], "sites_fractional": [["O", 0.7298, 0.4242, 0.1016], ["O", 0.9467, 0.5134, 0.0144], ["O", 0.3238, 0.1962, 0.12], ["O", 0.1867, 0.5638, 0.4097], ["Ti", 0.1331, 0.5199, 0.2634], ["Ti", 0.3664, 0.68, 0.7596], ["O", 0.2612, 0.2134, 0.5517], ["Ti", 0.5536, 0.4693, 0.7136], ["O", 0.735, 0.5067, 0.7038], ["O", 0.829, 0.8205, 0.2145], ["Hf", 0.3441, 0.6366, 0.4593], ["O", 0.4076, 0.8091, 0.8568], ["Ti", 0.1573, 0.1266, 0.1366], ["O", 0.2088, 0.0406, 0.9841], ["O", 0.9988, 0.4288, 0.2443], ["Hf", 0.4399, 0.2847, 0.5241], ["Hf", 0.4039, 0.3831, 0.1176], ["Ti", 0.4504, 0.99, 0.6446], ["O", 0.2604, 0.4423, 0.2013], ["Hf", 0.1538, 0.8468, 0.5282], ["O", 0.2699, 0.7874, 0.3782], ["Ti", 0.7458, 0.0732, 0.2403], ["O", 0.1189, 0.0325, 0.5033], ["Hf", 0.4633, 0.0966, 0.2198], ["O", 0.5688, 0.7556, 0.1099], ["O", 0.1913, 0.4842, 0.6698], ["O", 0.0168, 0.1433, 0.7336], ["O", 0.2983, 0.7274, 0.6089], ["O", 0.426, 0.4743, 0.4505], ["O", 0.0654, 0.9685, 0.1643], ["O", 0.4218, 0.3571, 0.6914], ["O", 0.8516, 0.0332, 0.3534], ["O", 0.7611, 0.1365, 0.8309], ["Hf", 0.2759, 0.4005, 0.8103], ["O", 0.9562, 0.4948, 0.5279], ["O", 0.2959, 0.0006, 0.2651], ["O", 0.6119, 0.8995, 0.9057], ["O", 0.7896, 0.0184, 0.0701], ["O", 0.6739, 0.6038, 0.2484], ["O", 0.8142, 0.2225, 0.1887], ["Ti", 0.6464, 0.256, 0.9331], ["Ti", 0.5869, 0.5219, 0.389], ["Hf", 0.3633, 0.1471, 0.9306], ["Hf", 0.1989, 0.8384, 0.2195], ["O", 0.3365, 0.017, 0.7833], ["O", 0.556, 0.8681, 0.6145], ["O", 0.5084, 0.1291, 0.5902], ["Ti", 0.0391, 0.5373, 0.6598], ["O", 0.9645, 0.6325, 0.8137], ["Hf", 0.9227, 0.3503, 0.1023], ["Ti", 0.7407, 0.9929, 0.9074], ["O", 0.6221, 0.4004, 0.8607], ["O", 0.3178, 0.9672, 0.5509], ["O", 0.8332, 0.3161, 0.9249], ["O", 0.306, 0.8221, 0.0687], ["O", 0.5232, 0.6326, 0.6565], ["O", 0.875, 0.8972, 0.8897], ["O", 0.5098, 0.6885, 0.3831], ["Ti", 0.4838, 0.8531, 0.0082], ["Hf", 0.8199, 0.4987, 0.8687], ["O", 0.5396, 0.1542, 0.8688], ["O", 0.3936, 0.1904, 0.3643], ["O", 0.7225, 0.6276, 0.9535], ["Hf", 0.0909, 0.6175, 0.9718], ["O", 0.1253, 0.9108, 0.7326], ["O", 0.7382, 0.8159, 0.4431], ["O", 0.6979, 0.593, 0.4926], ["O", 0.958, 0.4084, 0.7567], ["Hf", 0.9502, 0.8056, 0.734], ["Ti", 0.658, 0.7371, 0.5903], ["O", 0.9395, 0.8979, 0.5702], ["O", 0.6248, 0.1715, 0.3064], ["O", 0.3886, 0.3284, 0.9445], ["O", 0.8227, 0.2618, 0.6156], ["O", 0.5267, 0.4045, 0.2595], ["O", 0.6003, 0.9612, 0.2444], ["Ti", 0.894, 0.2433, 0.7585], ["O", 0.4859, 0.5304, 0.0546], ["O", 0.0573, 0.707, 0.6157], ["Hf", 0.2267, 0.8779, 0.8961], ["O", 0.0527, 0.226, 0.068], ["Ti", 0.6363, 0.5784, 0.0821], ["O", 0.453, 0.0108, 0.0491], ["O", 0.5649, 0.2385, 0.0944], ["O", 0.2146, 0.6928, 0.8423], ["O", 0.1401, 0.1807, 0.2971], ["O", 0.4115, 0.5363, 0.8191], ["Ti", 0.2367, 0.1127, 0.4056], ["Hf", 0.791, 0.425, 0.5446], ["Ti", 0.895, 0.8847, 0.4152], ["Hf", 0.9268, 0.8893, 0.0791], ["O", 0.732, 0.4002, 0.3677], ["Hf", 0.6493, 0.7825, 0.2815], ["O", 0.1866, 0.4732, 0.9486], ["O", 0.236, 0.2225, 0.8071], ["O", 0.065, 0.8098, 0.9787], ["O", 0.1254, 0.6624, 0.162], ["O", 0.0485, 0.831, 0.3675], ["Hf", 0.1816, 0.0962, 0.6792], ["O", 0.5982, 0.3869, 0.5603], ["Ti", 0.6737, 0.3244, 0.2325], ["O", 0.7775, 0.7634, 0.6923]]}, "structure_after_r2scan": {"lattice_angstrom": [[10.838, -0.275, 0.088], [-0.275, 11.26, -0.007], [0.088, -0.007, 10.876]], "sites_fractional": [["O", 0.7242, 0.4281, 0.0976], ["O", 0.9433, 0.5131, 0.0174], ["O", 0.3233, 0.188, 0.1211], ["O", 0.1898, 0.5617, 0.4199], ["Ti", 0.1368, 0.5141, 0.273], ["Ti", 0.3566, 0.6722, 0.762], ["O", 0.2582, 0.2101, 0.5517], ["Ti", 0.5513, 0.4733, 0.7141], ["O", 0.7372, 0.5093, 0.7026], ["O", 0.8295, 0.8154, 0.2121], ["Hf", 0.35, 0.6392, 0.4713], ["O", 0.4077, 0.8068, 0.8519], ["Ti", 0.1523, 0.1211, 0.1357], ["O", 0.2034, 0.0349, 0.9829], ["O", 0.9988, 0.4227, 0.2448], ["Hf", 0.4395, 0.2853, 0.5211], ["Hf", 0.401, 0.3744, 0.1273], ["Ti", 0.4521, 0.9946, 0.6422], ["O", 0.2584, 0.4294, 0.2134], ["Hf", 0.1577, 0.8441, 0.5285], ["O", 0.2751, 0.781, 0.3784], ["Ti", 0.7482, 0.0774, 0.239], ["O", 0.1169, 0.0248, 0.5034], ["Hf", 0.4637, 0.0919, 0.2176], ["O", 0.5673, 0.7568, 0.1024], ["O", 0.2128, 0.5109, 0.6832], ["O", 0.0107, 0.1455, 0.7271], ["O", 0.2991, 0.7396, 0.6148], ["O", 0.4246, 0.4792, 0.4493], ["O", 0.0631, 0.9679, 0.17], ["O", 0.4182, 0.361, 0.6905], ["O", 0.8537, 0.0327, 0.3494], ["O", 0.7612, 0.1385, 0.8319], ["Hf", 0.2749, 0.3983, 0.8186], ["O", 0.9675, 0.4937, 0.5346], ["O", 0.2948, 0.9964, 0.2694], ["O", 0.6152, 0.9093, 0.8991], ["O", 0.796, 0.0179, 0.0699], ["O", 0.669, 0.6081, 0.2461], ["O", 0.8163, 0.2279, 0.1824], ["Ti", 0.6433, 0.2566, 0.9285], ["Ti", 0.5881, 0.5226, 0.389], ["Hf", 0.3607, 0.1472, 0.9286], ["Hf", 0.1977, 0.8337, 0.2233], ["O", 0.3341, 0.0155, 0.7832], ["O", 0.5534, 0.8742, 0.6074], ["O", 0.5074, 0.1361, 0.5867], ["Ti", 0.0491, 0.5431, 0.6669], ["O", 0.9601, 0.6313, 0.8133], ["Hf", 0.9344, 0.3459, 0.0952], ["Ti", 0.7527, 0.9951, 0.9034], ["O", 0.6203, 0.4006, 0.8603], ["O", 0.3187, 0.9707, 0.548], ["O", 0.8316, 0.3172, 0.9238], ["O", 0.3075, 0.8243, 0.0673], ["O", 0.5094, 0.6302, 0.6429], ["O", 0.8837, 0.8982, 0.8849], ["O", 0.5168, 0.6938, 0.3913], ["Ti", 0.4834, 0.8557, 0.0048], ["Hf", 0.8171, 0.498, 0.872], ["O", 0.5333, 0.1625, 0.8546], ["O", 0.3939, 0.1911, 0.3605], ["O", 0.7223, 0.6266, 0.9497], ["Hf", 0.0935, 0.6159, 0.9837], ["O", 0.119, 0.9087, 0.7346], ["O", 0.7379, 0.8181, 0.4377], ["O", 0.7023, 0.5948, 0.4909], ["O", 0.9724, 0.4101, 0.7643], ["Hf", 0.9404, 0.7976, 0.7312], ["Ti", 0.6466, 0.7421, 0.5798], ["O", 0.9372, 0.8899, 0.5678], ["O", 0.6267, 0.1709, 0.3046], ["O", 0.383, 0.3276, 0.949], ["O", 0.8194, 0.2745, 0.6182], ["O", 0.5276, 0.3934, 0.2668], ["O", 0.6011, 0.9615, 0.2413], ["Ti", 0.8957, 0.2501, 0.7569], ["O", 0.4771, 0.5259, 0.0659], ["O", 0.0562, 0.7069, 0.6147], ["Hf", 0.2269, 0.8772, 0.894], ["O", 0.0574, 0.2231, 0.0618], ["Ti", 0.6331, 0.5754, 0.0815], ["O", 0.4541, 0.0119, 0.0437], ["O", 0.5647, 0.2346, 0.0904], ["O", 0.2071, 0.695, 0.8475], ["O", 0.1374, 0.175, 0.2969], ["O", 0.4171, 0.5378, 0.826], ["Ti", 0.2343, 0.1106, 0.4047], ["Hf", 0.7931, 0.4328, 0.5414], ["Ti", 0.8979, 0.8873, 0.4104], ["Hf", 0.9276, 0.889, 0.0776], ["O", 0.739, 0.408, 0.3622], ["Hf", 0.6462, 0.7854, 0.2743], ["O", 0.184, 0.4734, 0.9562], ["O", 0.2352, 0.22, 0.8062], ["O", 0.0659, 0.8028, 0.9948], ["O", 0.1372, 0.6518, 0.1697], ["O", 0.0513, 0.827, 0.365], ["Hf", 0.1756, 0.0926, 0.6809], ["O", 0.5974, 0.3915, 0.5554], ["Ti", 0.6774, 0.326, 0.2308], ["O", 0.7636, 0.7611, 0.6898]]}, "run_times": ["r²SCAN and HSE06 on the channel's crystal in our DFT code (8 atoms): 26 s on 16 vCPUs (Intel Xeon).", "melt, quench and vibrations of the glass with PET-MAD, 6 runs (102 atoms): 2,140 to 2,190 s each on 4 vCPUs (AMD EPYC).", "r²SCAN relaxation of the glass in our DFT code, 6 runs (102 atoms): 198 to 529 s each on 16 vCPUs (AMD EPYC, Intel Xeon).", "levels of the glass in our DFT code, once with HSE06 and twice with dielectric-dependent PBE0, 6 runs (102 atoms): 435 to 1,007 s each on 16 vCPUs (AMD EPYC, Intel Xeon).", "melt and quench of the insulator on the channel with PET-MAD, 10 runs (218 atoms): 1,124 to 1,608 s each on 16 vCPUs (AMD EPYC).", "r²SCAN relaxation of the stack in our DFT code, 10 runs (218 atoms): 143 to 452 s each on 16 vCPUs (AMD EPYC)."]}